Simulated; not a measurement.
{"formula": "C12H18ClIrO", "space_group": "P-1", "property": "refractive index and optical absorption", "method": {"name": "r²SCAN+rVV10 by independent particles, moved to HSE06's gap, without excitons, local fields, phonons or spin–orbit coupling", "program": "dft", "known_error": "In our tests on three crystals of molecules or rare-gas atoms the refractive index was 6 to 9% too high, partly because their relaxed cells are denser than the measured ones."}, "notes": ["If p, d or f levels of Ir form a band edge, spin–orbit coupling mixes them, which can brighten a weak or forbidden transition, though not one that parity forbids, and can shrink the spread between polarisations.", "If this gap lies between the filled and the empty d levels of Ir, excitations within that shell can absorb light far below it.", "The onsets rest on HSE06's gap, which is too narrow in such crystals, and leave out excitons, which lower a real edge and so take back much of that error, or reverse it. In our two tests, that gap lay 0.3 and 0.4 eV above the measured edge of absorption.", "Coordinates of k are in the reciprocal axes of the conventional cell.", "The remaining notes are on the crystal's structure and ground state.", "In a crystal of molecules, the gap in r²SCAN+rVV10 was typically 35 to 45% narrower than by G₀W₀ in our tests."], "structure": {"cell": {"a": 7.477, "b": 7.98, "c": 11.585, "alpha": 77.5, "beta": 79.03, "gamma": 67.22}, "sites": [["Ir", "2i", 0.1355, 0.3555, 0.2704], ["H", "2i", 0.0032, 0.1465, 0.4577], ["H", "2i", 0.009, 0.8158, 0.1568], ["H", "2i", 0.0823, 0.7536, 0.0122], ["H", "2i", 0.1685, 0.2236, 0.5036], ["H", "2i", 0.1426, 0.7603, 0.3395], ["H", "2i", 0.2214, 0.8388, 0.0756], ["H", "2i", 0.1851, 0.504, 0.936], ["H", "2i", 0.2565, 0.0418, 0.4167], ["H", "2i", 0.2418, 0.265, 0.986], ["H", "2i", 0.3041, 0.5878, 0.435], ["H", "2i", 0.3102, 0.9593, 0.8941], ["H", "2i", 0.2959, 0.7729, 0.6382], ["H", "2i", 0.3938, 0.7205, 0.3127], ["H", "2i", 0.429, 0.3492, 0.9172], ["H", "2i", 0.4252, 0.0387, 0.7581], ["H", "2i", 0.4279, 0.9208, 0.599], ["H", "2i", 0.4635, 0.0144, 0.1105], ["H", "2i", 0.4867, 0.2842, 0.4632], ["C", "2i", 0.1086, 0.4907, 0.6804], ["C", "2i", 0.1394, 0.1719, 0.4321], ["C", "2i", 0.1339, 0.7513, 0.0945], ["C", "2i", 0.2525, 0.5621, 0.1473], ["C", "2i", 0.287, 0.6528, 0.3428], ["C", "2i", 0.2925, 0.379, 0.9775], ["C", "2i", 0.3182, 0.5156, 0.2648], ["C", "2i", 0.3248, 0.3994, 0.0958], ["C", "2i", 0.4422, 0.2499, 0.1794], ["C", "2i", 0.4451, 0.3245, 0.2799], ["C", "2i", 0.4436, 0.7762, 0.6172], ["C", "2i", 0.4522, 0.9438, 0.8416], ["O", "2i", 0.2592, 0.3837, 0.652], ["Cl", "2i", 0.03, 0.1517, 0.2006]], "relaxed_in": "r²SCAN+rVV10", "starting_structure": "a measured one from the Crystallography Open Database"}, "values": {"refractive_index_at_long_wavelengths": 1.77, "electronic_permittivity": 3.13, "refractive_index_at_589_nm": 1.81, "refractive_index_at_589_nm_by_polarisation": {"at 24° from c": 1.71, "at 10° from b": 1.8, "at 30° from a": 1.9}, "birefringence_at_long_wavelengths": 0.16, "birefringence_at_589_nm": 0.186, "abbe_number": 30, "onset_of_direct_absorption_at_1_per_μm_eV": 4.06, "onset_above_band_gap_eV": 0.07, "onset_of_direct_absorption_at_10_per_μm_eV": 4.78, "direct_absorption_at_589_nm_per_μm": 0, "efficiency_of_an_ideal_solar_cell_0.5_μm_thick_by_direct_absorption_percent": 0.0}, "ground_state": {"method": "r²SCAN+rVV10", "program": "dft", "energy_above_hull_meV_per_atom": 111, "magnetic_order": "none"}, "notes_on_the_results": {"notes": ["Every transition is moved up by 0.98 eV, which makes the least direct gap 4.02 eV, as in HSE06. The band gap in HSE06 is 3.99 eV, and without phonons nothing is absorbed between the two.", "The transition across r²SCAN+rVV10's least direct gap, at a point near k = (0.06, −0.03, 0.28), is weak: its Kane energy 2|p|²/m is 0.01 eV, as a mean over polarisations. The first transition at that point whose mean Kane energy is 1 eV or more lies 1.97 eV higher.", "Some polarisation reaches 1 per μm at 4.03 eV, and each has done so by 4.77 eV. But they don't all reach it at once until 5.02 eV.", "Up to 11 eV, the mean ε₂, smoothed by 0.1 eV, has 5 peaks, of which the lowest in energy and the most prominent are 1.8 at 5.0 eV, 2.3 at 6.0 eV, 2.9 at 6.6 eV and 3.4 at 8.0 eV.", "The remaining notes are on the crystal's structure and ground state.", "Its volume ends 6% smaller than in the measured structure from which it began. The calculation leaves out thermal and zero-point expansion."]}, "run_times": {"this_property": ["HSE06 single point with band energies (66 atoms, 12 k-points, bands at 8 k-points): 53 s on 32 vCPUs (Intel Xeon).", "r²SCAN+rVV10 single point with independent-particle optics (66 atoms, 32 k-points, 16-point k-mesh for the optics, 260 bands, k·p interpolation between the k-points): 1.7 min on 16 vCPUs (Intel Xeon).", "r²SCAN+rVV10 single point with independent-particle optics (66 atoms, 32 k-points, 1 k-point for the optics, 101 empty bands): 28 s on 16 vCPUs (AMD EPYC).", "Together these used 63 vCPU-minutes."]}}